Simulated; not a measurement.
{"formula": "WN2", "space_group": "Fd-3m", "property": "band gap under pressure", "method": {"name": "r²SCAN, from cells of slightly less and more volume with the shape and atoms relaxed, at 0 K", "program": "dft", "known_error": "In our tests of r²SCAN on nine mostly stiff crystals without moments, the gap's dE/d ln V was on average 1.0 eV from the measured one and its dE/dP 7 meV per GPa, though a soft crystal's error per GPa can be many times that."}, "notes": ["The slopes leave out spin–orbit coupling, which can change them."], "caution": "The crystal's structure or ground state is in some doubt; see the notes after the results.", "values": {"gap_slope_with_pressure_meV_per_GPa": 19.4, "gap_slope_with_log_volume_eV": -2.55, "least_direct_gap_slope_with_log_volume_eV": -2.56, "hydrostatic_bulk_modulus_GPa": 131}, "structure": {"origin_choice": 2, "cell": {"a": 8.504}, "sites": [["W", "8a", 0.125, 0.125, 0.125], ["N", "16c", 0, 0, 0]], "relaxed_in": "r²SCAN", "starting_structure": "a calculated one from the Materials Project"}, "ground_state": {"method": "r²SCAN", "program": "dft", "energy_above_hull_meV_per_atom": 166, "band_gap_eV": 0.96, "band_gap_with_spin_orbit_eV": 0.91, "magnetic_order": "none"}, "notes_on_the_results": {"notes": ["With 2% less and more volume (steps of 0.02 in ln V), and the shape and atoms relaxed, the pressure changes by +2.73 and −2.52 GPa, which is a bulk modulus of 131 GPa.", "The r²SCAN gap changes by +53 meV when squeezed and by −50 meV when stretched, so dE/d ln V is −2.55 eV and dE/dP is 19.4 meV per GPa.", "The gap stays direct, so the least direct gap has nearly the same slope.", "The remaining notes are on the crystal's structure and ground state.", "The crystal's relaxation moved far from the starting structure.", "The crystal's relaxation began in space group I-42d with 6 atoms in the primitive cell, and ended within 0.03 Å of the higher symmetry of space group Fd-3m.", "Another structure of this formula, one from the Materials Project in space group P6_3/mmc, lies 59 meV per atom below the crystal.", "At its size, the gap in r²SCAN is typically 20 to 40% too narrow, by our tests, and can be under half the real one."]}, "run_times": {"this_property": ["r²SCAN relaxation in a fixed cell, 5 runs (6 atoms, 6×6×6 k-mesh, 1 step): 8 to 14 s each on 4 vCPUs (AMD EPYC), summing to 52 s.", "r²SCAN single point with band energies, 3 runs (6 atoms, bands at 37 k-points): from 9 s to 11 s (both of those: 5×5×5 k-mesh) on 4 vCPUs (AMD EPYC), summing to 31 s.", "Together these used 5.5 vCPU-minutes."]}}